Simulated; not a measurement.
{"formula": "FeRu4Zn2Ge", "space_group": "P4/mmm", "property": "Bader charges", "method": {"name": "r²SCAN, with Bader's analysis of the density", "program": "our DFT code", "known_error": "In our tests on over 100 crystals, our DFT code's and VASP's mean charges of an element differed by 0.01 e in the median, and by about 0.3 e at most, in perchlorates, where our DFT code's match a calculation with all the electrons."}, "notes": ["A Bader charge is not an oxidation state: in a salt it's usually smaller, and in an alloy it also counts how the atoms share the space.", "Our own script averages the atoms' charges, and gives any maximum of the density on a bond between two like atoms of a non-metal or metalloid to those atoms.", "Electrons between the atoms, as in an electride, count as an atom's unless the density has a maximum there.", "The remaining notes are on the crystal's structure and ground state.", "r²SCAN puts the magnetic metals Cr, Fe and Co too low in energy beside many of their compounds, so one that has been made can seem unstable, most of all where that element is among its competing phases.", "r²SCAN can give a metal moments that are too large, or that the real one lacks, and can choose the wrong order."], "structure": {"cell": {"a": 4.203, "c": 5.962}, "sites": [["Fe", "1a", 0, 0, 0], ["Ru", "4i", 0, 0.5, 0.2514], ["Zn", "1b", 0, 0, 0.5], ["Zn", "1c", 0.5, 0.5, 0], ["Ge", "1d", 0.5, 0.5, 0.5]], "relaxed_in": "r²SCAN", "starting_structure": "a calculated one from the Open Quantum Materials Database"}, "values": {"mean_charges_e": {"Fe": 0.56, "Ru": -0.4, "Zn": 0.37, "Ge": 0.31}, "mean_basin_volumes_Å3": {"Fe": 10.3, "Ru": 15.7, "Zn": 10.2, "Ge": 12.1}}, "ground_state": {"method": "r²SCAN", "program": "our DFT code", "energy_above_hull_meV_per_atom": 101, "magnetic_order": "antiferromagnetic"}, "run_times": {"this_property": ["Our DFT code, r²SCAN single point with Bader charges (16 atoms, 432 k-points, spin-polarised): 41 s on 16 vCPUs (AMD EPYC)."]}}